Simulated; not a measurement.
{"formula": "Tl3Cd2MnCl9", "space_group": "P-3m1", "property": "effective masses", "method": {"name": "r²SCAN+U+rVV10 without spin–orbit coupling or phonons, as the bare bands' conductivity masses, averaged over each edge's carriers at 300 K", "program": "The DFT code and BoltzTraP2 26.3.1", "known_error": "We have no test on magnets, whose masses depend strongly on the functional and the U."}, "notes": ["A carrier's mass is the harmonic mean over directions.", "The distance to the next band is the least at one k-point, among the states within 0.1 eV of the edge.", "The masses are averaged over magnetic domains.", "The moments are held in their order, which a real crystal may have lost at 300 K. Another order, even of nearly the same energy, can halve or double a heavy mass.", "These masses can depend strongly on the U, and with the same U two codes differed by a quarter in one of our tests. Real carriers in such a crystal may hop as small polarons, which are left out.", "The remaining notes are on the crystal's structure and ground state.", "In our tests on five chlorides and bromides, the gap in r²SCAN with a U was up to 1.5 eV too narrow.", "r²SCAN+U+rVV10 can choose the wrong magnetic order, or give one to a crystal that really has none."], "values": {"electron_mass_mₑ": 0.33, "electron_masses_by_direction_mₑ": {"in the ab plane": 0.32, "along c": 0.36}, "electron_density_of_states_mass_mₑ": 0.33, "effective_density_of_conduction_states_at_300_K_per_cm3": 4.7e+18, "distance_to_the_next_conduction_band_of_its_spin_eV": 1.04, "hole_mass_mₑ": 0.78, "hole_masses_by_direction_mₑ": {"in the ab plane": 0.75, "along c": 0.86}, "hole_density_of_states_mass_mₑ": 1.7, "effective_density_of_valence_states_at_300_K_per_cm3": 5.3e+19, "distance_to_the_next_valence_band_of_its_spin_eV": 0.23}, "structure": {"cell": {"a": 7.204, "c": 8.822}, "sites": [["Tl", "1a", 0, 0, 0], ["Tl", "2d", "1/3", "2/3", 0.3296], ["Cd", "2d", "1/3", "2/3", 0.8276], ["Mn", "1b", 0, 0, 0.5], ["Cl", "3e", 0.5, 0, 0], ["Cl", "6i", 0.1633, 0.8367, 0.6628]], "relaxed_in": "r²SCAN+U+rVV10 (U = 1.7 eV on Mn)", "starting_structure": "a calculated one from the Alexandria database"}, "ground_state": {"method": "r²SCAN+U+rVV10", "program": "dft", "energy_above_hull_meV_per_atom": 43, "magnetic_order": "antiferromagnetic"}, "notes_on_the_results": {"notes": ["The magnetic cell is twice as large as the crystal's primitive cell. That folds the bands, so the next band can be the same one, brought from another wavevector."]}, "run_times": {"this_property": ["r²SCAN+U+rVV10 single point with band energies, 6 runs (30 atoms, 72 k-points, spin-polarised): from 54 s (bands at 23 k-points) to 6.9 min (bands at 320 k-points) on 16 vCPUs (Intel Xeon), summing to 21 min.", "BoltzTraP2, band interpolation and Boltzmann transport (30 atoms, 6 bands, 468 irreducible k-points): 8 s on 4 vCPUs (AMD EPYC).", "Together these used 5.6 vCPU-hours."]}}